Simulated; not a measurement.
{"formula": "Mg6Pd5Au", "space_group": "Cmmm", "property": "relaxed structure and formation energy", "method": {"name": "r²SCAN", "program": "dft", "known_error": "On alloys and other crystals with few anions or none in our tests, it missed measured formation enthalpies by 0.05 eV per atom and volumes by 1.5% on average. Its competing phases and elements may have used any of our builds. Put on one zero, their energies agreed within 0.13 meV per atom in nine of ten, but about one magnetic run in fifty ended in another state."}, "notes": ["A learned potential took the relaxation's first steps, and DFT finished it. No distortion of lower symmetry was looked for, except any that an order of spins or orbitals brings, so the crystal may be unstable against one.", "The values with spin–orbit coupling rest on a further run, with no atom moved. All the others leave it out.", "The hull is built from a list of measured and predicted phases of these elements, in the same method. Most of those were relaxed by a learned potential and then loosely by DFT, which in a few left the potential's cell as it was.", "In our tests the cohesive energies of 22 transition metals missed by 0.4 eV per atom on average, and a compound carries its elements' errors in proportion.", "The states at the Fermi level are averaged over about 0.1 eV.", "A label such as Mg1 counts that element's sites, in the structure's order.", "The formation energy is relative to hcp Mg, fcc Pd (ferromagnetic in r²SCAN, unlike the real metal; the moments lower that metal by about 10 meV per Pd atom) and fcc Au.", "Our list of phases has no other structure of this formula, so none was compared."], "values": {"formation_energy_eV_per_atom": -0.699, "energy_above_hull_meV_per_atom": 2, "cohesive_energy_eV_per_atom": 3.55, "band_gap_eV": 0.0, "states_at_fermi_level_per_eV_per_atom": 0.36, "unenhanced_sommerfeld_coefficient_mJ_per_K2_per_mol_of_atoms": 0.84, "density_g_per_cm3": 7.57, "volume_Å3_per_atom": 15.99, "magnetic_order": "none", "formation_energy_with_spin_orbit_eV_per_atom": -0.698, "band_gap_with_spin_orbit_eV": 0.0, "states_at_fermi_level_with_spin_orbit_per_eV_per_atom": 0.35, "dimensions_of_bonding": 3, "is_polar": false, "nearest_neighbours_Å": {"Mg–Pd": 2.73, "Mg–Au": 2.77}, "neighbours": {"Mg1": "6 Pd (4 at 2.73 and 2 at 2.77 Å), 2 Au at 2.77 Å and 6 Mg (1 at 3.11, 4 at 3.20 and 1 at 3.22 Å)", "Mg2": "7 Pd (2 at 2.73, 2 at 2.74 and 3 at 2.76 Å), 1 Au at 2.78 Å and 6 Mg at 3.13 to 3.20 Å", "Pd1": "8 Mg (4 at 2.73 and 4 at 2.76 Å), 2 Au at 3.16 Å and 4 Pd at 3.17 Å", "Pd2": "8 Mg (4 at 2.73 and 4 at 2.74 Å) and 6 Pd (2 at 3.16, 2 at 3.17 and 2 at 3.19 Å)", "Pd3": "8 Mg (2 at 2.73, 4 at 2.76 and 2 at 2.77 Å), 4 Pd (2 at 3.16 and 2 at 3.18 Å) and 2 Au at 3.18 Å", "Au": "8 Mg (4 at 2.77 and 4 at 2.78 Å) and 6 Pd (2 at 3.16 and 4 at 3.18 Å)"}, "lowest_mixture_of_other_formulas": [{"formula": "MgPd", "space_group": "Pm-3m", "share_of_atoms": 0.667, "formation_energy_eV_per_atom": -0.717, "structure_is_from": "the Materials Project"}, {"formula": "Mg2PdAu", "space_group": "Fm-3m", "share_of_atoms": 0.333, "formation_energy_eV_per_atom": -0.668, "structure_is_from": "the Materials Project"}], "energy_above_that_mixture_meV_per_atom": 2}, "structure": {"cell": {"a": 4.498, "b": 13.495, "c": 6.324}, "sites": [["Mg", "4k", 0, 0, 0.2455], ["Mg", "8n", 0, 0.3315, 0.2477], ["Pd", "2b", 0.5, 0, 0], ["Pd", "4i", 0, 0.166, 0], ["Pd", "4j", 0, 0.1669, 0.5], ["Au", "2c", 0.5, 0, 0.5]], "relaxed_in": "r²SCAN", "before_relaxation": {"source": "a calculated one from the Alexandria database", "space_group": "Cmmm", "cell": {"a": 4.516, "b": 13.53, "c": 6.451}, "sites": [["Mg", "4k", 0, 0, 0.2451], ["Mg", "8n", 0, 0.3311, 0.2475], ["Pd", "2b", 0.5, 0, 0], ["Pd", "4i", 0, 0.1655, 0], ["Pd", "4j", 0, 0.1667, 0.5], ["Au", "2c", 0.5, 0, 0.5]]}}, "notes_on_the_results": {"notes": ["The relaxed crystal is itself among the listed phases, one from Alexandria.", "No lower state came from starting with parallel spins."]}, "run_times": {"relaxation_and_ground_state": ["The learned potential PET-MAD, first guess at the structure, which DFT may not use (12 atoms): 21 s on 4 vCPUs (Intel Xeon).", "r²SCAN single point, 4 runs (12 atoms): from 12 s (48 k-points, spin-polarised) to 23 s (160 k-points, spin-polarised, light settings) on 4 vCPUs (AMD EPYC), summing to 65 s.", "r²SCAN single point (12 atoms, 480 k-points): 13 s on 16 vCPUs (AMD EPYC).", "r²SCAN relaxation, 2 runs (12 atoms, 7 steps): 14 s (192 k-points) and 22 s (480 k-points) on 16 vCPUs (AMD EPYC).", "r²SCAN single point with band energies (12 atoms, 216 k-points, bands at 214 k-points): 14 s on 16 vCPUs (AMD EPYC).", "r²SCAN single point with density of states (12 atoms, 135 k-points, 1,080-point k-mesh for the density of states): 13 s on 16 vCPUs (AMD EPYC).", "r²SCAN+SOC single point with density of states (12 atoms, 135 k-points, 1,080-point k-mesh for the density of states): 40 s on 16 vCPUs (AMD EPYC).", "Together these used 37 vCPU-minutes."]}}